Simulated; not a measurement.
{"formula": "Ba4Mg(CN2)4F2", "space_group": "P2_1/c", "property": "Seebeck coefficient against doping and temperature", "of": {"carriers": "electrons"}, "method": {"name": "Boltzmann equation at a constant relaxation time, on HSE06's bands with spin–orbit coupling, as our own script fitted them to its levels and r²SCAN's", "program": "The DFT code and BoltzTraP2 26.3.1", "known_error": "In our only tests with gaps over 1 eV in r²SCAN, on three oxides and TiCoSb, whose gaps reach 2.2 eV, it fell short of all 14 measured coefficients, typically by a third. Our checks add no k-points between the lines that a note describes, so a value can occasionally be off by several times what they show, above all where many bands cross near an edge, as in a supercell."}, "notes": ["Each mass is that of one parabolic band with as many electrons and the same conductivity or Seebeck coefficient.", "The values without an axis are for grains of all orientations side by side. In so low a symmetry the axes are the conductivity's principal ones, which are found anew at each doping and temperature.", "While one sign of carrier conducts, the coefficient depends on how the relaxation time changes with energy, and not on its length. The second set of values has scattering in proportion to the density of states, which in doped crystals missed measurements by more, nearly always falling short, and sometimes had the wrong sign.", "The highest power factor is sought among the dopings of 10¹⁷ to 10²¹ per cm³ that give the coefficient the carriers' own sign, and leave the Fermi level within 0.5 eV of the gap.", "Doping only moves the Fermi level in the static crystal's bands, which is crude at 10²¹ per cm³. Phonon drag and polarons are left out, and whether the crystal can be so doped or so heated isn't calculated.", "The remaining notes are on the crystal's structure and ground state.", "The gap in r²SCAN is typically 20 to 30% too narrow, by our tests."], "values": {"net_doping_per_cm3": [1e+18, 1e+19, 1e+20, 1e+21], "seebeck_coefficient_microvolt_per_K": {"300 K": [-594, -397, -205, -62], "600 K": [-684, -486, -290, -113], "900 K": [-734, -536, -338, -150]}, "seebeck_coefficient_with_scattering_by_density_of_states_microvolt_per_K": {"300 K": [-545, -348, -155, -1], "600 K": [-626, -428, -231, -53], "900 K": [-680, -482, -285, -100]}, "seebeck_coefficient_by_axis_microvolt_per_K": {"best conducting": {"300 K": [-584, -387, -193, -31], "600 K": [-658, -460, -263, -116], "900 K": [-705, -507, -310, -153]}, "second": {"300 K": [-598, -400, -209, -65], "600 K": [-688, -490, -294, -77], "900 K": [-737, -539, -342, -125]}, "third": {"300 K": [-625, -428, -244, -113], "600 K": [-739, -541, -346, -160], "900 K": [-776, -577, -379, -176]}}, "conductivity_over_relaxation_time_1e18_per_ohm_m_s": {"300 K": [0.017, 0.17, 1.6, 11], "600 K": [0.012, 0.12, 1.1, 8.1], "900 K": [0.0081, 0.081, 0.79, 6.3]}, "conductivity_over_relaxation_time_by_axis_1e18_per_ohm_m_s": {"best conducting": {"300 K": [0.027, 0.27, 2.5, 13], "600 K": [0.016, 0.15, 1.5, 9.2], "900 K": [0.0095, 0.095, 0.91, 7.2]}, "second": {"300 K": [0.018, 0.18, 1.8, 12], "600 K": [0.013, 0.13, 1.2, 8.8], "900 K": [0.0091, 0.091, 0.89, 6.5]}, "third": {"300 K": [0.0066, 0.066, 0.65, 7.0], "600 K": [0.0065, 0.065, 0.65, 6.3], "900 K": [0.0057, 0.057, 0.57, 5.3]}}, "fermi_level_above_the_conduction_band_bottom_eV": {"300 K": [-0.12, -0.06, 0.01, 0.12], "600 K": [-0.3, -0.18, -0.06, 0.09], "900 K": [-0.51, -0.33, -0.15, 0.05]}, "conductivity_mass_in_electron_masses": {"300 K": [1.6, 1.6, 1.7, 2.6], "600 K": [2.4, 2.4, 2.5, 3.5], "900 K": [3.5, 3.5, 3.6, 4.5]}, "seebeck_mass_in_electron_masses": {"300 K": [2.2, 2.2, 2.2, 2.1], "600 K": [2.2, 2.2, 2.2, 2.1], "900 K": [2.1, 2.1, 2.1, 2.0]}, "highest_power_factor_over_relaxation_time_1e10_W_per_m_K2_s": {"300 K": 7.4, "600 K": 13, "900 K": 15}, "doping_at_that_power_factor_per_cm3": {"300 K": 2e+20, "600 K": 4e+20, "900 K": 6e+20}, "seebeck_coefficient_at_that_power_factor_microvolt_per_K": {"300 K": -162, "600 K": -180, "900 K": -186}, "gap_of_these_bands_eV": 4.96}, "structure": {"cell": {"a": 8.393, "b": 8.571, "c": 8.431, "beta": 109.19}, "sites": [["Ba", "4e", 0.2571, 0.1731, 0.7578], ["Ba", "4e", 0.2884, 0.6673, 0.9124], ["Mg", "2a", 0, 0, 0], ["C", "4e", 0.0068, 0.6439, 0.1446], ["C", "4e", 0.4242, 0.0552, 0.1597], ["N", "4e", 0.0014, 0.0427, 0.2555], ["N", "4e", 0.0136, 0.7481, 0.0473], ["N", "4e", 0.2821, 0.0024, 0.0897], ["N", "4e", 0.4362, 0.6122, 0.2674], ["F", "4e", 0.3707, 0.1298, 0.4981]], "relaxed_in": "r²SCAN", "starting_structure": "a calculated one from the Materials Project"}, "ground_state": {"method": "r²SCAN", "program": "dft", "energy_above_hull_meV_per_atom": 0, "magnetic_order": "none"}, "notes_on_the_results": {"notes": ["The bands are r²SCAN's, corrected by a fit to HSE06's own levels at 34 k-points. Near the edges the fit misses a point that is left out of it by about 3 meV, on average.", "The bands have a gap of 4.96 eV, against a gap of 4.18 eV in r²SCAN with spin–orbit coupling.", "Within 0.3 eV of their bottom, the conduction bands have minima at a point near k = (0.25, 0, −0.13) (2 valleys), at the zone-boundary point k = (0.5, 0, 0) (one valley, 0.13 eV higher) and at the zone-boundary point k = (0.5, 0, 0) (one valley, 0.23 eV higher). Here k is in the reciprocal axes of the conventional cell. Valleys with a barrier of under 15 meV between them count as one. Where two bands cross, the interpolation can make the crossing look like a valley.", "The sums count the calculated bands' states within 1.2 eV of the band edges, with BoltzTraP2's limit on the Fermi function's argument (fd._FD_XMAX) set to 60. For the second set, our script finds the mean squared velocity at each energy in bins of 0.005 meV, on up to eight randomly shifted k-meshes.", "BoltzTraP2 interpolated the bands from 294 k-points that symmetry leaves distinct, and misses further points near the edges by about 1 meV. The crystal's lattice planes lie up to 8.6 Å apart, so each k-point near a band edge was put on a line of 12 across the zone, at right angles to those planes. As a check, the sums were repeated with lines of half as many, and with a Fourier series that is smoother from one line to the next, each time with other random shifts. That changes the given tables of Seebeck coefficients and conductivities by 3% or less, with a coefficient's size taken as at least 86 μV/K and at most 500."]}, "run_times": {"this_property": ["r²SCAN+SOC single point with band energies, 5 runs (38 atoms, 3×3×3 k-mesh): from 21 s (bands at 4 k-points) to 2.3 min (bands at 51 k-points) on 16 vCPUs (AMD EPYC), summing to 5.6 min.", "Gaussian-process model of a hybrid's correction to the bands, 3 runs: 1 to 2 s each on 4 vCPUs (AMD EPYC), summing to 4 s.", "HSE06+SOC single point with band energies, 4 runs (38 atoms, 6 k-points, light settings): from 2.0 min to 3.3 min (both of those: bands at 6 k-points) on 32 vCPUs, summing to 10 min.", "r²SCAN+SOC single point with band energies, 4 runs (38 atoms, 3×3×3 k-mesh): from 3.0 min to 4.4 min (both of those: bands at 49 k-points) on 16 vCPUs (Intel Xeon), summing to 15 min.", "BoltzTraP2, band interpolation and Boltzmann transport, 3 runs (38 atoms, 22 bands): from 18 s (150 irreducible k-points) to 22 s (294 irreducible k-points) on 4 vCPUs (AMD EPYC), summing to 61 s.", "BoltzTraP2, band interpolation and search for valleys (38 atoms, 22 bands, 105 irreducible k-points): 3 s on 4 vCPUs (AMD EPYC).", "Together these used 11 vCPU-hours."]}}